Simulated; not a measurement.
{"formula": "SrCaIr4", "space_group": "F-43m", "property": "band gap", "method": {"name": "HSE06, without phonons or spin–orbit coupling", "program": "dft", "known_error": "In our tests HSE06 closed several narrow gaps, of up to 0.3 eV, and an optical one of 0.75 eV. A zero can also be false where the real crystal has a lower symmetry."}, "caution": "The crystal's structure or ground state is in some doubt; see the notes after the results.", "structure": {"cell": {"a": 7.618}, "sites": [["Sr", "4a", 0, 0, 0], ["Ca", "4c", 0.25, 0.25, 0.25], ["Ir", "16e", 0.6248, 0.6248, 0.6248]], "relaxed_in": "r²SCAN", "starting_structure": "a calculated one from the Alexandria database"}, "values": {"band_gap_eV": 0.0}, "ground_state": {"method": "r²SCAN", "program": "dft", "energy_above_hull_meV_per_atom": 48, "band_gap_eV": 0.0, "band_gap_with_spin_orbit_eV": 0.0, "magnetic_order": "ferromagnetic"}, "notes_on_the_results": {"notes": ["Neither spin has a gap at the Fermi level in HSE06.", "The remaining notes are on the crystal's structure and ground state.", "DFT often gives a metal weak moments that the real one lacks, so this one's may not be real.", "Spin–orbit coupling takes the ground state's density of states at the Fermi level from 0.61 to 0.91 per eV per atom. So large a change may come from a sharp peak, and is then unreliable.", "Spin–orbit coupling takes the ground state's largest spin moment from 0.24 to 0.13 μB."]}, "run_times": {"this_property": ["HSE06 single point with band energies (6 atoms, 5×5×5 k-mesh, bands at 6 k-points, spin-polarised): 35 s on 16 vCPUs (AMD EPYC)."]}}